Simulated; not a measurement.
{"formula": "CdInPS", "space_group": "R3m", "property": "self-trapping of a carrier as a small polaron", "of": {"carrier": "electron"}, "method": {"name": "r²SCAN+rVV10 supercell at one k-point, searched from several distortions in PBEsol, with the carrier's self-interaction avoided by taking its energy from an orbital of the distorted, neutral cell and its forces from a run with a twentieth of it", "program": "VASP 6.6.1, with our DFT code for the permittivities", "known_error": "In 34 cases in oxides and halides, of which only three were free holes, it agreed with measurement on whether a carrier traps itself."}, "notes": ["A starting distortion around a single atom was calculated for In and Cd, and for no other element.", "The remaining notes are on the crystal's structure and ground state.", "The gap in r²SCAN+rVV10 is typically 20 to 30% too narrow, by our tests."], "values": {"trapping_energy_eV": 0.0}, "structure": {"cell": {"a": 4.148, "c": 20.371}, "sites": [["Cd", "3a", 0, 0, 0], ["In", "3a", 0, 0, 0.4966], ["P", "3a", 0, 0, 0.1242], ["S", "3a", 0, 0, 0.6208]], "relaxed_in": "r²SCAN+rVV10", "starting_structure": "a calculated one, made by putting other elements into a structure from the Materials Project or the Crystallography Open Database and relaxing it with the learned potential PET-OMat"}, "ground_state": {"method": "r²SCAN+rVV10", "program": "our DFT code", "energy_above_hull_meV_per_atom": 12, "magnetic_order": "none"}, "notes_on_the_results": {"notes": ["The supercell has 48 atoms, and its images lie 11.0 Å apart. In that cell, at one mean-value k-point, away from Γ, VASP relaxed three starting distortions with PBEsol, in which none bound the electron, and then the likeliest of them with r²SCAN+rVV10. In r²SCAN+rVV10, at that k-point, the undistorted cell's lowest empty orbital is 31% on S, 29% on Cd, 24% on P and 16% on In, counting only what lies within spheres about the atoms, which would miss much of it if it is s-like.", "No self-trapped electron was found. From the likeliest starting structure it spread too far to count as localised in both functionals, even when the forces that it exerts on the atoms were artificially increased. So the trapping energy is given as 0. A large polaron, wider than the cell, isn't ruled out."]}, "run_times": {"this_property": ["Our DFT code, r²SCAN single point, 2 runs (4 atoms): 5 s (108 k-points) and 9 s (392 k-points) on 4 vCPUs (AMD EPYC).", "Our DFT code, r²SCAN single point with band energies, 2 runs (4 atoms, 108 k-points): 5 s (bands at 3 k-points) and 8 s (bands at 68 k-points) on 4 vCPUs (AMD EPYC).", "Our DFT code, r²SCAN DFPT Γ-point phonons, permittivity and Born charges with their ground state (4 atoms, 256 k-points, 864-point k-mesh for the density and further k-points of its own for the field's response): 62 s on 4 vCPUs (Intel Xeon 6975P-C)."]}}